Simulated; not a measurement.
{"material": "amorphous SiO₂/largely crystalline HfO₂ with an oxide layer of 50% Ho and 50% Lu", "family": "dipole layers between amorphous silica and largely crystalline hafnia", "design": {"dopant": "Lu", "codopant": "Ho", "share": 50}, "added_cations_1e14_per_cm2": {"Ho": 3.63, "Lu": 3.63}, "method": "Learned potentials made this structure. NEP89 quenched the two films, and PET-MAD relaxed them, and then, with every mass set to 25 u, melted the middle of the stack at 5000 K, held it at 3200 K for 4.5 ps, cooled it to 1400 K in 9 ps and then to 100 K, and relaxed it. r²SCAN in our DFT code at 500 eV (PAW, Γ point, dipole correction) then relaxed it for up to 12 steps, towards 0.12 eV/Å. Atoms tagged 0 stayed where the potentials put them, and those tagged 2 moved as one body. The undoped stacks' and crystalline oxides' values were calculated beforehand in our DFT code, with the same PAW files. A threshold shift is the vacuum step of a blank, which is the same stack with a layer of HfO₂, less this stack's. The learned potential is poor for open 4f shells, so it melted Y in place of Ho, and only the DFT relaxation tells the two apart. There Ho is trivalent, with its 4f electrons held in the core, so their levels are left out of the gap.", "check_against_measurements": "This method missed its check: for six elements, differences between mean shifts were 0.32 V off, where 0.25 was allowed and predicting no change gives 0.44. That supports a large change's direction, and not its size. The other quantities are unchecked. No measured shift was compared for Ho. No measured shift was compared for Lu.", "limits": "There is no silicon channel, gate metal or fixed charge, and the layer was put at the interface by hand. The potentials have no explicit long-range electrostatics. PET-MAD's energies favour large dipoles more than r²SCAN's do, so it probably exaggerates differences between layers. The slab's free faces can set its gap. The melt's height is fixed by an assumed volume for each oxide, which the added thickness mostly repeats.", "note": "This is one small glass. Its step scatters from glass to glass by 0.6 to 1.2 V, depending on the layer, so only the mean of many is a prediction. A state's shares are as our DFT code divides it among the atoms, and another division would give other shares.", "caution": "Some of these results are doubtful; see the notes after them.", "zero_of_the_shifts": "The blank only adds HfO₂ to HfO₂, which should shift nothing, yet its vacuum step lies 0.26 ± 0.05 V from that of the stack with no layer, for an unknown cause. So the zero of these shifts is unsure by about that much, and those from the blank were mostly more negative than the measured ones. This layer's mean shift is negative from the blank and positive from the stack with no layer, so the calculation doesn't show which way it moves a threshold.", "threshold_shift_of_all_cells_V": {"mean": -0.219, "standard_error": 0.072, "cells": 128, "mean_from_the_stack_with_no_layer": 0.046}, "r2SCAN": {"vacuum_step_hafnia_less_silica_eV": -1.233, "slab_gap_eV": 4.528, "highest_filled_state_shares": {"O": 0.92, "Si": 0.01, "Hf": 0.03, "Ho": 0.01, "Lu": 0.04}, "lowest_empty_state_shares": {"O": 0.58, "Si": 0.02, "Hf": 0.3, "Ho": 0.04, "Lu": 0.05}, "threshold_shift_V": -0.543, "largest_force_left_eV_per_angstrom": 0.116, "dopants": {"Ho": {"effective_coordination_number": 5.32, "oxygen_bond_angstrom": 2.239, "share_of_its_oxygens_on_Si": 0.52, "share_of_its_oxygens_on_Hf": 0.67}, "Lu": {"effective_coordination_number": 5.58, "oxygen_bond_angstrom": 2.229, "share_of_its_oxygens_on_Si": 0.32, "share_of_its_oxygens_on_Hf": 0.86}}, "Si_O_Si_bridges": 41, "oxygens_on_one_Si": 15, "O_O_bonds": 0}, "structure_from_the_learned_potentials": {"cell_angstrom": [10.5, 10.5, 30.0], "elements": "O O Si O Si Si Si O O O O Si O O O O O O O Si O Si O Si O Si Si O O Si O Si O O O O O Si O O Si O Si Si O O Si O O O O Si Si O O O Si O Si O O O O O O O O Si O Si Si O O O O O Hf O O Hf Hf Hf O O Hf O O O O O Hf O O Hf Hf Hf Hf O O O O O Hf O Hf O O O Hf O O O O O O O Hf Hf Hf Hf Hf O Hf Hf O O O O O O Hf O O Hf O O O Hf O O Hf O O O Ho Lu O O O Ho Lu Lu O O O Lu Ho O O O O Ho O O", "tags": "10101110010010010110101010010010010000111011101000000100111001110110001011212111111121122221121212111121122121122222111111212111111121111221111111111111111111111111", "positions_angstrom": [[3.545, 1.55, 10.366], [4.858, 1.587, 7.916], [3.453, 8.265, 10.172], [4.294, 5.002, 6.994], [10.168, 1.181, 11.108], [2.762, 0.397, 11.187], [2.755, 6.101, 11.958], [9.667, 4.363, 6.398], [8.791, 8.791, 8.542], [1.182, 0.696, 11.418], [9.619, 6.216, 8.062], [8.195, 3.984, 7.019], [3.954, 5.615, 10.934], [8.882, 0.385, 5.447], [7.023, 5.058, 6.663], [10.268, 2.533, 10.222], [2.601, 3.229, 6.182], [1.489, 4.835, 15.931], [5.855, 4.009, 10.65], [2.325, 1.642, 6.283], [2.484, 7.556, 11.27], [7.65, 1.052, 6.293], [2.763, 9.711, 10.062], [9.894, 7.629, 8.798], [4.83, 7.24, 15.963], [5.708, 5.776, 7.251], [1.197, 8.036, 6.522], [1.337, 5.323, 11.859], [0.794, 8.129, 8.12], [0.125, 5.529, 6.968], [4.866, 8.611, 10.876], [8.999, 10.402, 8.547], [2.305, 1.253, 7.886], [3.376, 6.015, 17.893], [0.942, 1.291, 5.54], [7.701, 0.554, 7.845], [5.988, 5.991, 8.838], [3.509, 1.893, 8.793], [7.251, 9.085, 11.739], [9.433, 6.598, 12.72], [5.498, 5.555, 10.372], [0.524, 9.231, 5.67], [6.01, 8.07, 11.84], [5.92, 7.846, 14.943], [9.786, 4.203, 13.185], [8.339, 3.732, 8.616], [3.49, 0.519, 14.289], [3.242, 3.494, 8.802], [4.696, 9.592, 7.359], [5.389, 7.23, 6.589], [7.774, 2.646, 6.24], [4.857, 0.524, 6.658], [4.173, 8.086, 7.267], [9.51, 4.969, 10.638], [3.883, 7.493, 8.76], [3.593, 0.827, 5.674], [9.002, 3.562, 10.079], [9.537, 6.35, 15.484], [10.227, 5.313, 12.064], [1.544, 5.079, 7.628], [6.196, 0.616, 5.759], [7.984, 2.84, 11.108], [6.094, 2.018, 12.69], [10.159, 7.544, 10.348], [0.556, 6.672, 5.901], [9.354, 0.132, 10.125], [6.761, 4.4, 13.091], [10.387, 0.167, 6.027], [2.803, 8.039, 6.406], [2.924, 4.26, 7.398], [6.647, 3.309, 11.889], [10.269, 0.291, 7.637], [5.068, 2.71, 21.309], [8.564, 0.99, 21.76], [6.164, 4.509, 22.729], [7.708, 9.716, 20.069], [1.889, 6.256, 23.706], [5.12, 6.262, 21.231], [5.474, 9.488, 17.91], [2.308, 6.162, 19.722], [8.344, 5.229, 14.169], [1.8, 9.38, 16.156], [7.829, 1.174, 15.235], [8.654, 8.077, 21.769], [9.574, 1.007, 23.484], [7.522, 2.625, 20.101], [1.687, 7.413, 16.227], [6.162, 1.009, 22.736], [8.36, 2.757, 23.831], [3.219, 8.007, 23.668], [7.052, 6.261, 22.111], [3.484, 2.196, 14.434], [4.212, 4.365, 15.918], [1.889, 9.753, 23.71], [4.188, 8.021, 21.866], [7.053, 2.758, 22.112], [1.822, 2.836, 19.734], [8.358, 6.251, 23.826], [7.662, 6.634, 20.114], [7.55, 3.916, 15.473], [0.987, 4.752, 19.225], [8.873, 7.693, 17.759], [9.576, 4.507, 23.471], [0.718, 7.488, 19.472], [6.224, 0.36, 16.808], [3.215, 1.005, 23.657], [0.138, 2.749, 22.768], [2.722, 0.943, 20.162], [7.053, 9.759, 22.114], [8.462, 4.559, 21.702], [2.652, 6.226, 21.771], [8.358, 9.753, 23.837], [0.137, 6.254, 22.77], [0.136, 9.753, 22.779], [6.162, 8.009, 22.738], [0.849, 4.502, 24.544], [4.201, 4.475, 21.87], [4.084, 0.997, 21.793], [4.485, 4.009, 17.898], [8.857, 1.017, 19.727], [8.513, 2.672, 16.672], [5.637, 2.368, 17.051], [9.574, 8.007, 23.48], [9.061, 8.205, 19.72], [3.217, 4.509, 23.656], [3.441, 8.002, 19.806], [3.512, 4.365, 19.88], [2.58, 9.549, 21.817], [8.877, 9.265, 13.983], [2.737, 2.775, 17.927], [3.034, 6.057, 15.556], [5.08, 9.776, 21.3], [0.849, 1.007, 24.553], [8.778, 8.165, 15.749], [10.268, 9.53, 16.08], [7.97, 1.019, 17.841], [10.26, 2.319, 15.924], [1.888, 2.754, 23.704], [0.848, 8.001, 24.551], [0.01, 2.098, 19.476], [1.827, 9.585, 19.793], [9.04, 4.284, 17.779], [5.967, 5.221, 18.424], [2.56, 2.896, 21.801], [9.36, 8.676, 11.889], [5.057, 7.426, 18.272], [9.415, 0.864, 12.508], [1.658, 0.616, 14.838], [5.249, 0.659, 14.85], [6.949, 0.11, 13.477], [7.807, 4.642, 19.41], [9.969, 0.625, 14.605], [7.185, 6.856, 14.758], [6.351, 6.563, 11.366], [3.442, 0.193, 12.645], [5.55, 2.952, 14.782], [1.94, 2.749, 15.894], [2.245, 9.936, 17.931], [3.457, 9.545, 15.052], [3.171, 6.127, 13.531], [5.51, 8.293, 13.414], [0.106, 5.865, 17.338], [6.782, 9.098, 15.623], [10.308, 9.91, 19.765]]}, "structure_after_r2SCAN": {"cell_angstrom": [10.5, 10.5, 30.0], "elements": "O O Si O Si Si Si O O O O Si O O O O O O O Si O Si O Si O Si Si O O Si O Si O O O O O Si O O Si O Si Si O O Si O O O O Si Si O O O Si O Si O O O O O O O O Si O Si Si O O O O O Hf O O Hf Hf Hf O O Hf O O O O O Hf O O Hf Hf Hf Hf O O O O O Hf O Hf O O O Hf O O O O O O O Hf Hf Hf Hf Hf O Hf Hf O O O O O O Hf O O Hf O O O Hf O O Hf O O O Ho Lu O O O Ho Lu Lu O O O Lu Ho O O O O Ho O O", "tags": "10101110010010010110101010010010010000111011101000000100111001110110001011212111111121122221121212111121122121122222111111212111111121111221111111111111111111111111", "positions_angstrom": [[3.558, 1.558, 10.36], [4.858, 1.587, 7.916], [3.52, 8.281, 10.163], [4.294, 5.002, 6.994], [10.216, 1.187, 11.068], [2.8, 0.376, 11.153], [2.856, 6.096, 11.916], [9.667, 4.363, 6.398], [8.791, 8.791, 8.542], [1.214, 0.654, 11.417], [9.619, 6.216, 8.062], [8.195, 3.984, 7.019], [3.999, 5.579, 10.864], [8.882, 0.385, 5.447], [7.023, 5.058, 6.663], [10.351, 2.51, 10.14], [2.601, 3.229, 6.182], [1.726, 4.784, 15.823], [5.911, 3.972, 10.604], [2.325, 1.642, 6.283], [2.601, 7.583, 11.304], [7.65, 1.052, 6.293], [2.799, 9.707, 10.015], [9.894, 7.629, 8.798], [5.051, 7.231, 15.862], [5.708, 5.776, 7.251], [1.197, 8.036, 6.522], [1.435, 5.339, 11.81], [0.794, 8.129, 8.12], [0.125, 5.529, 6.968], [4.961, 8.632, 10.806], [8.999, 10.402, 8.547], [2.305, 1.253, 7.886], [3.66, 5.978, 17.735], [0.942, 1.291, 5.54], [7.701, 0.554, 7.845], [5.988, 5.991, 8.838], [3.509, 1.893, 8.793], [7.374, 9.065, 11.624], [9.512, 6.61, 12.631], [5.546, 5.524, 10.356], [0.524, 9.231, 5.67], [6.115, 8.076, 11.752], [6.119, 7.858, 14.839], [9.891, 4.201, 13.065], [8.339, 3.732, 8.616], [3.654, 0.462, 14.196], [3.242, 3.494, 8.802], [4.696, 9.592, 7.359], [5.389, 7.23, 6.589], [7.774, 2.646, 6.24], [4.857, 0.524, 6.658], [4.173, 8.086, 7.267], [9.624, 4.964, 10.55], [3.883, 7.493, 8.76], [3.593, 0.827, 5.674], [9.096, 3.559, 10.029], [9.717, 6.274, 15.35], [10.324, 5.343, 11.972], [1.544, 5.079, 7.628], [6.196, 0.616, 5.759], [8.091, 2.846, 11.066], [6.204, 1.942, 12.579], [10.244, 7.507, 10.322], [0.556, 6.672, 5.901], [9.388, 0.129, 10.108], [6.84, 4.332, 13.035], [10.387, 0.167, 6.027], [2.803, 8.039, 6.406], [2.924, 4.26, 7.398], [6.727, 3.261, 11.815], [10.269, 0.291, 7.637], [5.389, 2.694, 21.106], [8.886, 0.978, 21.563], [6.486, 4.492, 22.526], [8.03, 9.688, 19.893], [2.211, 6.239, 23.503], [5.439, 6.249, 21.012], [5.73, 9.439, 17.795], [2.583, 6.14, 19.536], [8.464, 5.193, 14.072], [1.988, 9.316, 16.03], [8.003, 1.161, 15.106], [8.974, 8.036, 21.572], [9.896, 0.99, 23.281], [7.84, 2.602, 19.904], [1.896, 7.353, 16.146], [6.484, 0.992, 22.534], [8.682, 2.74, 23.628], [3.541, 7.99, 23.464], [7.374, 6.244, 21.908], [3.672, 2.136, 14.348], [4.454, 4.334, 15.766], [2.211, 9.736, 23.507], [4.509, 8.008, 21.674], [7.374, 2.741, 21.908], [2.102, 2.813, 19.555], [8.68, 6.234, 23.623], [7.951, 6.619, 19.912], [7.729, 3.881, 15.385], [1.278, 4.724, 19.039], [9.15, 7.638, 17.601], [9.898, 4.49, 23.268], [0.989, 7.455, 19.326], [6.451, 0.327, 16.703], [3.537, 0.988, 23.454], [0.46, 2.732, 22.565], [3.037, 0.925, 19.964], [7.374, 9.742, 21.911], [8.787, 4.545, 21.494], [2.97, 6.202, 21.575], [8.68, 9.736, 23.634], [0.459, 6.238, 22.567], [0.458, 9.736, 22.576], [6.484, 7.992, 22.535], [1.171, 4.485, 24.341], [4.518, 4.458, 21.67], [4.403, 0.981, 21.589], [4.738, 3.965, 17.741], [9.165, 0.979, 19.535], [8.741, 2.641, 16.533], [5.85, 2.325, 16.953], [9.896, 7.99, 23.277], [9.394, 8.175, 19.542], [3.539, 4.492, 23.453], [3.726, 7.98, 19.622], [3.801, 4.34, 19.698], [2.913, 9.541, 21.626], [9.057, 9.234, 13.869], [2.991, 2.742, 17.75], [3.267, 6.018, 15.469], [5.403, 9.758, 21.099], [1.171, 0.99, 24.35], [8.984, 8.1, 15.61], [10.465, 9.478, 15.943], [8.231, 0.978, 17.685], [10.472, 2.292, 15.763], [2.21, 2.737, 23.501], [1.17, 7.984, 24.348], [0.312, 2.058, 19.25], [2.134, 9.578, 19.624], [9.318, 4.254, 17.606], [6.251, 5.153, 18.246], [2.88, 2.872, 21.605], [9.457, 8.692, 11.805], [5.371, 7.358, 18.155], [9.441, 0.899, 12.457], [1.85, 0.566, 14.727], [5.432, 0.589, 14.764], [7.122, 0.087, 13.382], [8.099, 4.621, 19.226], [10.16, 0.579, 14.491], [7.357, 6.844, 14.623], [6.393, 6.538, 11.348], [3.541, 0.139, 12.562], [5.75, 2.885, 14.678], [2.137, 2.705, 15.766], [2.496, 9.924, 17.761], [3.63, 9.47, 14.923], [3.336, 6.101, 13.462], [5.68, 8.339, 13.336], [0.35, 5.824, 17.171], [7.016, 9.077, 15.518], [10.619, 9.888, 19.589]]}, "notes_on_the_results": {"known_limit": "Where our DFT code holds a lanthanide's 4f shell in the core, it uses pslibrary's PAW files with an added f projector. That projector was set by agreement with VASP, so a repeat in VASP isn't wholly independent. "}, "run_times": ["melt and quench of 2 cells with the learned potential PET-MAD, 64 runs (164 atoms): 3,390 to 8,119 s each on 4 vCPUs (AMD EPYC).", "r²SCAN relaxation in our DFT code, 128 runs (164 atoms): 139 to 1,400 s each on 16 vCPUs (AMD EPYC, Intel Xeon).", "HSE06 single point in our DFT code, 4 runs (164 atoms): 642 to 1,086 s each on 16 vCPUs (AMD EPYC, Intel Xeon)."]}